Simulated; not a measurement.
{"formula": "SrPd2Sb2", "space_group": "P4/nmm", "property": "dilute substitutional solute", "of": {"solute": "Ga"}, "method": {"name": "r²SCAN supercell, relaxed in a fixed cell and corrected for its strain", "program": "dft", "known_error": "In pure non-magnetic metals, plain r²SCAN missed 22 measured heats of solution by 0.13 eV on average and up to 0.5, 32 changes of volume by 0.6 Å³ and up to 3.8, with transition metals' the worst, and 18 bindings with a vacancy by 0.07 eV and up to 0.2, and all three heats at saturation were 0.3 to 0.7 eV too high; no compound was checked."}, "notes": ["One atom of Ga took the place of one of Sb or Pd or Sr in a supercell of 50 atoms that repeats every 10.4 Å, and the atoms were relaxed in the fixed cell. Each of five unlike sites was calculated.", "An element's sites are numbered in the order in which the structure lists them.", "The values leave out spin–orbit coupling."], "structure": {"origin_choice": 2, "cell": {"a": 4.667, "c": 10.771}, "sites": [["Sr", "2c", 0.25, 0.25, 0.2407], ["Pd", "2a", 0.75, 0.25, 0], ["Pd", "2c", 0.25, 0.25, 0.6279], ["Sb", "2b", 0.75, 0.25, 0.5], ["Sb", "2c", 0.25, 0.25, 0.8735]], "relaxed_in": "r²SCAN", "starting_structure": "a calculated one from the Materials Project"}, "values": {"replaces": "Sb", "site": ["Sb", "2b", 0.75, 0.25, 0.5], "heat_of_solution_from_its_element_eV": -0.61, "chemical_potential_of_the_replaced_atom_for_that_heat_from_its_element_eV": -0.63, "heat_of_solution_at_saturation_eV": 0.23, "change_of_volume_Å3_per_solute_atom": -9.8}, "ground_state": {"method": "r²SCAN", "program": "dft", "energy_above_hull_meV_per_atom": 0, "magnetic_order": "none"}, "notes_on_the_results": {"notes": ["Its heat of solution on Sb1 is −0.61 eV, counted from α-Ga (space group Cmce), so dissolving it gives off heat. That is for the growth of the host that favours the solute most, with a chemical potential, counted from the element at 0 K, of −0.63 eV for Sb, in equilibrium with solid SrPd₃Sb₂ from Alexandria and solid Sr₃Pd₄Sb₄ from Alexandria. The heat would be −0.19 eV on Sb2, −0.12 eV on Pd1, 0.13 eV on Pd2 and 1.13 eV on Sr, in the growth that favours each. So those differences needn't be site preferences. The Ga prefers the site of Sb1 to that of Pd1 by 0.87 eV where the host is grown poorest in Sb, the site of Pd1 to that of Sb1 by 0.04 eV where it is poorest in Pd, and the site of Sb1 to that of Pd1 by 0.60 eV where it is poorest in Sr. At saturation the heat on Sb1 is 0.23 eV, with chemical potentials, counted from the elements at 0 K, of −0.61 eV for Ga and −0.40 eV for Sb, in equilibrium with solid PdGa from the Materials Project and solid Sr₃Pd₄Sb₄ from Alexandria. That heat depends on how stable solid Sr₃Pd₄Sb₄ really is, for which only a predicted structure was used. The higher the heat at saturation, the less dissolves.", "With the Ga on Sb1, relaxing moves the nearest atoms: 4 Pd by 0.11 Å inwards. The Ga stays on the site, and as nearest neighbours has 4 Pd at 2.60 Å. By the cell's stress and the host's bulk modulus, each atom of Ga would shrink the crystal by 9.8 Å³, or 42% of a mean atom's volume. For the fixed cell's strain, 0.01 eV has been taken off its energy there. This state has no moments, and no run started with one on the solute.", "On Sb2 the Ga would change the volume by −7.2 Å³, and has 5 Pd at 2.54 Å. On Pd1 it would change the volume by +4.6 Å³, and has 4 Sb at 2.76 Å. On Pd2 it would change the volume by +6.8 Å³, and has 5 Sb at 2.68 to 2.81 Å. On Sr it would change the volume by −2.3 Å³, ends 0.74 Å off the site, and has 4 Pd at 2.86 to 2.95 Å and 5 Sb at 3.32 to 3.39 Å.", "No site between the atoms was calculated. Each cell was relaxed again after the Ga had been pushed 0.3 Å off its place, so that no symmetry could hold it. That gained no more than 0.02 eV. A lower form may still have been missed. Zero-point motion and the entropy of vibrations are left out."]}, "run_times": {"this_property": ["Choice of a supercell: 3 s on 16 vCPUs (AMD EPYC).", "r²SCAN single point, 3 runs (10 atoms, 720 k-points): 96 s to 1.8 min each on 4 vCPUs (AMD EPYC), summing to 5.2 min.", "r²SCAN single point, 15 runs (50 atoms): from 86 s (18 k-points, spin-polarised) to 8.2 min (144 k-points) on 16 vCPUs, summing to 65 min.", "r²SCAN relaxation in a fixed cell, 15 runs (50 atoms, 18 k-points): from 60 s (4 steps) to 2.6 min (9 steps) on 16 vCPUs, summing to 21 min.", "Together these used 23 vCPU-hours.", "Its runs, timed or not, include those on the perfect crystal, but not any shared ones behind its elements' energies and its competing phases."]}}